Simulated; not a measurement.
{"formula": "Cs3Cu2I5", "space_group": "Pnma", "property": "the gap in a hybrid that is tuned to an exact condition in this crystal", "method": {"name": "an optimally tuned hybrid, starting from the crystal as relaxed in r²SCAN+rVV10", "program": "Our DFT code; Quantum ESPRESSO 7.5 and the patched development version 8.0dev_s227 for the tuning; Wannier90 4.0.3", "run_in": "an optimally tuned hybrid with spin–orbit coupling", "in_general": "It is a PBE-based variant of Wing et al.'s hybrid (arXiv:2012.03278). Exact exchange has a share 1/ε∞ at long range. At short range it is tuned until removing an electron from a valence Wannier function costs its level's depth. Elements beyond Ni bring spin–orbit coupling. On 16 simple solids' measured cells, ours missed measured gaps by 0.13 eV on average, 0.4 at worst, allowing for omitted zero-point motion. Quantum ESPRESSO gives the energies, Wannier90 the function, pydefect the images' term and our DFT code the bands. Our own scripts find the share and the function's level and spread, and take spin–orbit coupling and off-mesh edges from a simpler hybrid.", "caveats": ["With r²SCAN's permittivity in place of a hybrid's, this version's gaps lay 0.1 eV under the published method's on average in 16 solids, and 0.3 eV under at most."]}, "notes": ["The crystal as relaxed in r²SCAN+rVV10 was calculated, with no atom moved, in a hybrid based on PBE whose share of exact exchange changes smoothly with the distance between electrons, from one value to another, and is half-way at 1.3 Å. That distance, set by a range parameter of 0.2 per bohr, is held fixed. Quantum ESPRESSO and Wannier90 tuned the share, and our DFT code gave the bands."], "caution": "Some of these results are doubtful; see the notes after them.", "values": {"band_gap_by_the_optimally_tuned_hybrid_in_eV": 5.29, "excess_of_the_least_direct_gap_over_the_band_gap_by_the_optimally_tuned_hybrid_in_eV": 0, "tuned_share_of_exact_exchange_at_short_range_in_%": 47.1, "spread_of_the_Wannier_function_that_it's_tuned_on_in_Å²": 2.74}, "structure": {"cell": {"a": 10.089, "b": 11.576, "c": 14.145}, "sites": [["Cs", "4c", 0.0887, 0.25, 0.0505], ["Cs", "8d", 0.0521, 0.5107, 0.3224], ["Cu", "4c", 0.2118, 0.25, 0.4548], ["Cu", "4c", 0.2409, 0.25, 0.6268], ["I", "4c", 0.1593, 0.25, 0.7938], ["I", "4c", 0.2957, 0.25, 0.2841], ["I", "4c", 0.4615, 0.25, 0.0116], ["I", "8d", 0.1938, 0.5589, 0.0497]], "relaxed_in": "r²SCAN+rVV10", "starting_structure": "a measured one from the Crystallography Open Database"}, "notes_on_the_results": {"notes": ["At long range the share is 28.6%, the inverse of the electronic permittivity, which by perturbation theory in r²SCAN is 3.50, the mean of the principal values 3.41, 3.50 and 3.59.", "The share at short range was tuned on a Wannier function of the topmost isolated valence bands (24 per formula unit). Of the functions nearest to I, which make up 69% of the levels near the valence top, it had the highest mean level in a first trial. Its centre is at I, and its spread is 2.74 Å². The functions nearest to Cu make up 31%, and tuning on one of them could move the gap by a few tenths of an eV or more.", "In exact theory, taking an electron out of the highest filled level costs just that level's depth. A solid's bands are too spread out to show whether a hybrid obeys this, so it is asked of the function. In a cell of 40 atoms, with 0.48 eV added for the hole's periodic images, taking the electron out cost 0.27 eV more than the depth at a share of 31%, and 0.02 eV more than the depth at a share of 46%. A straight line through those gives the tuned share, 47.1%. An error of a tenth in the images' term would move that by 2.9 points.", "Band gap in the tuned hybrid, with spin–orbit coupling: 5.29 eV, direct, at Γ. Without the coupling the band gap is 5.52 eV."]}, "run_times": {"this_calculation": ["Our DFT code, r²SCAN DFPT permittivity and Born charges with their ground state (40 atoms, 12 k-points, further k-points of its own for the field's response): 1.7 min on 16 vCPUs (AMD EPYC).", "pydefect, image-charge correction: 2 s on 4 vCPUs (AMD EPYC).", "Our DFT code, PBE-based global hybrid single point (40 atoms, 4 k-points): 9.3 min on 32 vCPUs (Intel Xeon).", "Our DFT code, range-separated hybrid single point (40 atoms, 4 k-points): 7.4 min on 32 vCPUs (AMD EPYC).", "Our DFT code, r²SCAN+SOC single point with band energies (40 atoms, 4 k-points, with a search for the band edges over many further k-points): 74 s on 16 vCPUs (AMD EPYC).", "Our DFT code, PBE-based global hybrid+SOC single point (40 atoms, 4 k-points): 86 min on 32 vCPUs (AMD EPYC)."]}}